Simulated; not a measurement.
{"formula": "C16H10AgClN4O6", "space_group": "P-1", "property": "spin–orbit splittings at the band edges", "method": {"name": "r²SCAN with spin–orbit coupling", "program": "dft", "known_error": "In our tests on 11 semiconductors with no atom heavier than tellurium, r²SCAN's split-off energies were typically 5% under the measured ones (in Carrier and Wei, arXiv:cond-mat/0403409), while its gaps are usually too narrow, and its spin splittings have had only one test against measurement (Sakano et al., arXiv:1205.3005)."}, "notes": ["The bands, and so the gap, were made self-consistent with spin–orbit coupling, with no atom moved.", "The crystal has an inversion, which with time reversal keeps every level twofold, so no band's spins are split.", "Coordinates of k are in the reciprocal axes of the conventional cell.", "The remaining notes are on the crystal's structure and ground state.", "r²SCAN+rVV10 puts Cu's and Ag's filled d levels too high, so such a compound's gap is typically 0.6 to 1.1 eV too narrow, and can close."], "values": {"r²SCAN_gap_without_the_coupling_eV": 2.52, "r²SCAN_gap_with_the_coupling_eV": 2.48, "valence_top_at": "near k = (0.5, −0.33, 0.33)", "conduction_bottom_at": "near k = (0.54, 0.21, 0.37)", "valence_spin_splitting_meV": 0, "valence_spin_splitting_coefficient_α_eV_Å": 0, "conduction_spin_splitting_meV": 0, "conduction_spin_splitting_coefficient_α_eV_Å": 0}, "structure": {"cell": {"a": 9.059, "b": 9.568, "c": 10.36, "alpha": 69.84, "beta": 78.67, "gamma": 84.4}, "sites": [["Ag", "2i", 0.1238, 0.3605, 0.0768], ["C", "2i", 0.0427, 0.7663, 0.2691], ["C", "2i", 0.046, 0.6854, 0.5165], ["C", "2i", 0.0631, 0.205, 0.468], ["C", "2i", 0.0653, 0.1228, 0.7147], ["C", "2i", 0.0987, 0.6715, 0.3846], ["C", "2i", 0.1056, 0.5857, 0.6364], ["C", "2i", 0.1182, 0.1086, 0.5833], ["C", "2i", 0.1212, 0.0212, 0.8326], ["C", "2i", 0.2553, 0.4183, 0.7423], ["C", "2i", 0.2858, 0.0263, 0.189], ["C", "2i", 0.3775, 0.3089, 0.7569], ["C", "2i", 0.3954, 0.908, 0.2116], ["C", "2i", 0.4315, 0.2507, 0.6494], ["C", "2i", 0.4439, 0.8441, 0.1066], ["C", "2i", 0.4419, 0.2635, 0.8774], ["C", "2i", 0.4555, 0.8587, 0.3349], ["O", "2i", 0.2247, 0.495, 0.614], ["O", "2i", 0.2651, 0.5532, 0.0968], ["O", "2i", 0.3334, 0.7548, 0.6728], ["O", "2i", 0.4187, 0.1587, 0.3782], ["O", "2i", 0.4601, 0.4174, 0.2902], ["O", "2i", 0.4652, 0.7288, 0.8567], ["N", "2i", 0.0643, 0.5654, 0.7693], ["N", "2i", 0.1607, 0.4568, 0.8378], ["N", "2i", 0.1673, 0.9373, 0.9274], ["N", "2i", 0.1986, 0.1244, 0.1659], ["H", "2i", 0.0848, 0.757, 0.1669], ["H", "2i", 0.1042, 0.1944, 0.3663], ["H", "2i", 0.1842, 0.5875, 0.3719], ["H", "2i", 0.2021, 0.0226, 0.5732], ["H", "2i", 0.3202, 0.617, 0.0092], ["H", "2i", 0.3405, 0.5102, 0.1561], ["H", "2i", 0.3838, 0.2888, 0.5548], ["H", "2i", 0.3907, 0.8781, 0.0153], ["H", "2i", 0.4053, 0.3148, 0.957], ["H", "2i", 0.4164, 0.9071, 0.4159], ["Cl", "2i", 0.4792, 0.7283, 0.7146]], "relaxed_in": "r²SCAN+rVV10", "starting_structure": "a measured one from the Crystallography Open Database"}, "ground_state": {"method": "r²SCAN+rVV10", "program": "dft", "energy_above_hull_meV_per_atom": 505, "magnetic_order": "none"}, "notes_on_the_results": {"notes": ["Without the coupling, neither edge is a threefold level that lies clear of the other bands, so no split-off energy is given.", "The remaining notes are on the crystal's structure and ground state.", "Its volume ends 7% smaller than in the measured structure from which it began. The calculation leaves out thermal and zero-point expansion."]}, "run_times": {"this_property": ["r²SCAN single point, 2 runs (76 atoms): 13 s (18 k-points) and 28 s (48 k-points) on 16 vCPUs (AMD EPYC).", "r²SCAN single point with band energies, 2 runs (76 atoms, 18 k-points): 47 s (bands at 70 k-points) and 52 s (bands at 95 k-points) on 16 vCPUs (AMD EPYC).", "r²SCAN+SOC single point with band energies (76 atoms, 18 k-points, with a search for the band edges over many further k-points): 46 s on 16 vCPUs (AMD EPYC).", "Together these used 50 vCPU-minutes."]}}